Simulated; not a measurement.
{"formula": "Zr5Al", "space_group": "P4/mmm", "property": "optical response and colour of a metal", "method": {"name": "r²SCAN", "program": "dft", "known_error": "In our tests on 21 metals, its reflectance near 633 nm missed the measured one by 4 percentage points in the median, but by 19 to 28 in copper, TiN and AuAl₂, and in an earlier test by 38 in VN."}, "notes": ["The spectrum is that of independent particles, without local fields or spin–orbit coupling. The free electrons' damping isn't calculated, but taken as 0.1 eV. The transitions between bands are smeared by 0.1 eV, and their lifetimes, which would smooth peaks and dips, are left out.", "A reflectance is a flat surface's at normal incidence, and the colour is that of its mirror reflection in daylight. They and ε are means over polarisations. The film is free-standing and has that mean ε, and the sunlight is AM1.5G. The sphere is far smaller than the wavelength, and a value for a range is a mean over photon energy. The dip is the lowest clear local minimum from 390 to 750 nm, and its place is only rough.", "The lowest plasmon is taken as the first energy at which ε₁ rises through zero with an ε₂ under 2, or under 5 if that zero is sharp. The strongest peak of energy loss can lie far higher. Over 8 eV ε₁ often grazes zero, so the plasmon can be many eV wide, and another zero could have counted. Its energy hasn't been tested against measurement."], "caution": "The crystal's structure or ground state is in some doubt; see the notes after the results.", "structure": {"cell": {"a": 3.166, "c": 13.19}, "sites": [["Zr", "1a", 0, 0, 0], ["Zr", "2g", 0, 0, 0.3496], ["Zr", "2h", 0.5, 0.5, 0.1732], ["Al", "1d", 0.5, 0.5, 0.5]], "relaxed_in": "r²SCAN", "starting_structure": "a calculated one from the Alexandria database"}, "values": {"unscreened_plasma_energy_of_free_electrons_eV": 4.41, "least_unscreened_plasma_energy_over_polarisations_eV": 3.43, "polarisation_of_plasmon_and_onset": "across c", "lowest_plasmon_eV": 16.31, "interband_onset_eV": null, "reflectance_percent": {"450 nm": 51, "550 nm": 55, "633 nm": 58, "650 nm": 59}, "permittivity_at_633_nm": {"ε1": -4.3, "ε2": 19}, "dip_in_reflectance": {"wavelength_nm": 440, "reflectance_percent": 51}, "interband_ε2": {"0.5 eV": 83, "0.75 eV": 55, "1 eV": 42, "1.25 eV": 33, "1.5 eV": 26, "2 eV": 19, "3 eV": 17, "5 eV": 7.5}, "plasmonic_quality_−ε1/ε2_at_633_nm": 0.22, "colour_CIELAB": {"L*": 79, "a*": 1, "b*": 4, "C*": 4}, "sunlight_absorbed_by_an_opaque_piece_percent": 37, "daylight_through_a_10_nm_film_percent": 24, "width_of_hyperbolic_range_eV": 0.0, "absorption_of_a_small_sphere_in_water_um2_per_um3": {"400 to 700 nm": 15, "700 to 1350 nm": 4.7}, "mean_interband_ε2_from_800_to_2500_nm": 44}, "ground_state": {"method": "r²SCAN", "program": "dft", "energy_above_hull_meV_per_atom": 95, "magnetic_order": "none"}, "notes_on_the_results": {"notes": ["The free electrons' plasma energy is 4.41 eV (4.8 across c and 3.4 along c). The plasmon is given for light polarised across c, where the crystal conducts best. With the transitions between bands, the lowest plasmon lies at 16.31 eV, where that polarisation's ε₁ rises through zero and ε₂, with the free electrons' part, is 0.31.", "For light polarised across c, the ε₂ of the transitions between bands is already over 1 at 0.3 eV, the lowest energy that is looked at, so no onset is given. A clear window, in which it stays under 1 just above the plasmon, is looked for only where the plasmon lies under 5 eV.", "At 633 nm, depending on the polarisation, it reflects 56% across c and 60% along c, a contrast of 4 points.", "The absorption of a small sphere of it in water has no strong, clear peak between 0.5 and 5 eV, but rises to 66 μm² per μm³ by 5 eV. The sphere's plasmon needs ε₁ near −3.5 and a small ε₂.", "The remaining notes are on the crystal's structure and ground state.", "Another structure of this formula, one from Alexandria in space group Cmmm, lies 58 meV per atom below the crystal."]}, "run_times": {"this_property": ["r²SCAN single point with independent-particle optics (6 atoms, 484 k-points, 242-point k-mesh for the optics, 97 bands, k·p interpolation between the k-points): 3.6 min on 4 vCPUs (Intel Xeon)."]}}